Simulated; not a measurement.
{"formula": "C14H11NO2", "space_group": "P-1", "property": "orbital make-up of the electronic states", "method": {"name": "r²SCAN+rVV10, with Löwdin's projections of the states", "program": "our DFT code", "known_error": "In our tests on 61 crystals, our DFT code and VASP agreed within 0.05 eV on a centre and 1 point on a share nine times in ten, but another choice of orbitals often changes a share by 10 to 60% of itself, and typically moves a centre by 0.1 eV, or by 0.3 for an early metal's d and 0.7 for a metal's p."}, "notes": ["Our DFT code projects the states on free atoms' orbitals, made orthogonal by Löwdin's method, and our own script averages over energy, so counts and shares are approximate.", "A shell's centre is the mean energy of the middle 80% of its filled states, over all its element's atoms, and its marks are the means around their 10% and 90% points. Its count includes its share of the bonds, so a formally empty shell has one too.", "Energies are from the valence-band top, and states are counted down to −12 eV. A shell may have gaps between its marks, so its centre is a mean and needn't be a level. Weight in a distant band can pull a mark far out, and the centre too.", "The shares of the highest filled and the lowest empty state are means over any states that are degenerate with them. Those within 0.3 eV can differ, since a flatter band nearby can outweigh that state.", "The rest of the states lies in shells that aren't named, such as most elements' outer s, or in no orbital, as between the atoms.", "The remaining notes are on the crystal's structure and ground state.", "In a crystal of molecules, the gap in r²SCAN+rVV10 was typically 35 to 45% narrower than by G₀W₀ in our tests."], "caution": "Some of these results are doubtful; see the notes after them.", "structure": {"cell": {"a": 5.248, "b": 9.162, "c": 10.655, "alpha": 74.97, "beta": 84.68, "gamma": 82.46}, "sites": [["C", "2i", 0.0103, 0.1499, 0.0748], ["C", "2i", 0.037, 0.7088, 0.8773], ["C", "2i", 0.0735, 0.3495, 0.708], ["C", "2i", 0.0885, 0.8031, 0.4577], ["C", "2i", 0.0986, 0.4605, 0.7776], ["C", "2i", 0.1012, 0.424, 0.2585], ["C", "2i", 0.1291, 0.1377, 0.6132], ["C", "2i", 0.1367, 0.2943, 0.2106], ["C", "2i", 0.1436, 0.5936, 0.3649], ["C", "2i", 0.212, 0.2122, 0.6974], ["C", "2i", 0.231, 0.6667, 0.4477], ["C", "2i", 0.2729, 0.0758, 0.1283], ["C", "2i", 0.2778, 0.4679, 0.8673], ["C", "2i", 0.3199, 0.1514, 0.2374], ["H", "2i", 0.0117, 0.1753, 0.9686], ["H", "2i", 0.1432, 0.9231, 0.8866], ["H", "2i", 0.1472, 0.8627, 0.5238], ["H", "2i", 0.2371, 0.0321, 0.602], ["H", "2i", 0.2761, 0.9527, 0.1634], ["H", "2i", 0.2749, 0.0793, 0.3343], ["H", "2i", 0.3529, 0.6073, 0.9834], ["H", "2i", 0.3815, 0.1679, 0.7517], ["H", "2i", 0.3986, 0.6212, 0.5033], ["H", "2i", 0.4223, 0.1006, 0.05], ["H", "2i", 0.5199, 0.1739, 0.2352], ["O", "2i", 0.25, 0.4551, 0.3443], ["O", "2i", 0.462, 0.3693, 0.9047], ["N", "2i", 0.2314, 0.5975, 0.9142]], "relaxed_in": "r²SCAN+rVV10", "starting_structure": "a measured one from the Crystallography Open Database"}, "values": {"filled_shells": {"C 2p": {"electrons_per_atom": 2.7, "centre_eV": -5.35, "lower_mark_eV": -9.8, "upper_mark_eV": -1.7}, "H 1s": {"electrons_per_atom": 0.7, "centre_eV": -6.04, "lower_mark_eV": -10.2, "upper_mark_eV": -3.2}, "O 2p": {"electrons_per_atom": 4.4, "centre_eV": -4.62, "lower_mark_eV": -8.8, "upper_mark_eV": -1.2}, "N 2p": {"electrons_per_atom": 3.5, "centre_eV": -6.38, "lower_mark_eV": -10.5, "upper_mark_eV": -1.8}}, "shares_within_0.3_eV_of_the_valence_band_top_percent": {"C 2p": 72, "O 2p": 18, "H 1s": 5, "N 2p": 4, "the rest": 1}, "shares_within_0.3_eV_of_the_conduction_band_bottom_percent": {"C 2p": 83, "N 2p": 6, "H 1s": 4, "O 2p": 3, "the rest": 5}, "shares_of_the_highest_filled_state_percent": {"C 2p": 65, "O 2p": 22, "N 2p": 7, "H 1s": 5, "the rest": 1}, "shares_of_the_lowest_empty_state_percent": {"C 2p": 80, "N 2p": 7, "H 1s": 6, "O 2p": 2, "the rest": 5}}, "ground_state": {"method": "r²SCAN+rVV10", "program": "our DFT code", "energy_above_hull_meV_per_atom": 167, "magnetic_order": "none"}, "notes_on_the_results": {"notes": ["What a shell has below the lowest energy that is counted, as in the 2s bands of N, O and F, is left out, so its count can be short. That limit may run through a band here, so the marks and centres of H 1s and N 2p may depend on it.", "The remaining notes are on the crystal's structure and ground state.", "Its volume ends 7% smaller than in the measured structure from which it began. The calculation leaves out thermal and zero-point expansion."]}, "run_times": {"this_property": ["Our DFT code, r²SCAN+rVV10 single point with density of states (56 atoms, 45 k-points, 462-point k-mesh for the density of states): 3.1 min on 16 vCPUs (Intel Xeon)."]}}